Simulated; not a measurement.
{"formula": "Ag2ZnAl2", "space_group": "C2/c", "property": "electric field gradients and quadrupole couplings", "method": {"name": "r²SCAN", "program": "dft", "known_error": "In our tests on 74 crystals, 83 quadrupole couplings of various elements lay typically 10% from the measured ones, and within 25% four times in five, though small ones can be far off."}, "notes": ["The gradients are for atoms at rest. Vzz is the tensor's principal value of largest size. A coupling is the size of eQVzz/h, for the isotope's tabulated quadrupole moment Q (Stone, IAEA, INDC(NDS)-0833, 2021)."], "caution": "Some of these results are doubtful; see the notes after them.", "values": {"sites": {"Ag": {"Vzz_1e21_V_per_m2": 3.23, "asymmetry": 0.4}, "Zn": {"Vzz_1e21_V_per_m2": 2.33, "asymmetry": 0.78, "isotope": "67Zn", "quadrupole_coupling_size_MHz": 6.87, "highest_NQR_line_MHz": 1.88}, "Al": {"Vzz_1e21_V_per_m2": 1.08, "asymmetry": 0.95, "Vzz_axis": "at 84° to its shortest bond (to Zn)", "isotope": "27Al", "quadrupole_coupling_size_MHz": 3.83, "highest_NQR_line_MHz": 1.02}}}, "structure": {"cell": {"a": 9.961, "b": 4.834, "c": 7.305, "beta": 114.58}, "sites": [["Ag", "8f", 0.1909, 0.1614, 0.1444], ["Zn", "4e", 0, 0.8263, 0.25], ["Al", "8f", 0.1024, 0.338, 0.45]], "relaxed_in": "r²SCAN", "starting_structure": "a calculated one from the Alexandria database"}, "ground_state": {"method": "r²SCAN", "program": "dft", "energy_above_hull_meV_per_atom": 40, "magnetic_order": "none"}, "notes_on_the_results": {"notes": ["By Löwdin's projections, Al's p orbital along the axis of Vzz holds 0.86 electrons, and the two across it 0.95 each on average. These counts move charge from anions to cations, so they compare only between sites with like neighbours, and to about 0.03 electron. In our tests an imbalance of under 0.2 electron followed the gradient poorly.", "At Ag and Zn, a coarser mesh of k-points may change the gradient by up to a quarter, or by 0.04 × 10²¹ V/m² where it is small.", "Where the asymmetry is near 1, Vzz's sign and axis say little."]}, "run_times": {"this_property": ["r²SCAN single point with electric field gradients, 2 runs (10 atoms): 16 s (1,323 k-points) and 37 s (2,673 k-points) on 16 vCPUs (AMD EPYC).", "r²SCAN single point (10 atoms, 540 k-points): 13 s on 16 vCPUs (AMD EPYC).", "Together these used 18 vCPU-minutes."]}}